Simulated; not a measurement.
{"formula": "Sr4RhGa3", "space_group": "Pmm2", "property": "plasma frequency and Fermi velocity", "method": {"name": "r²SCAN", "program": "The DFT code and BoltzTraP2 26.3.1", "known_error": "In our tests on 28 metals, its plasma frequencies missed the measured ones by 13% in the median and were mostly too high, most of all in the magnets Fe and FeSn, at 1.7 and 2.6 times the measured."}, "notes": ["BoltzTraP2 interpolated the bands from 168 irreducible k-points. The sums over the Fermi surface are at 300 K, without spin–orbit coupling. The plasma frequency is Drude's, unscreened. All electrons are taken to have one mean free path λ, which isn't calculated. Correlations that make electrons heavier are left out."], "structure": {"cell": {"a": 4.377, "b": 4.704, "c": 11.595}, "sites": [["Sr", "1a", 0, 0, 0], ["Sr", "1b", 0, 0.5, 0.4808], ["Sr", "1c", 0.5, 0, 0.7077], ["Sr", "1d", 0.5, 0.5, 0.2061], ["Rh", "1a", 0, 0, 0.2998], ["Ga", "1b", 0, 0.5, 0.7923], ["Ga", "1c", 0.5, 0, 0.3984], ["Ga", "1d", 0.5, 0.5, 0.9102]], "relaxed_in": "r²SCAN", "starting_structure": "a calculated one from the Alexandria database"}, "values": {"plasma_frequency_eV": 2.57, "rms_fermi_velocity_1e5_m_per_s": 3.55, "resistivity_times_mean_free_path_1e-16_ohm_m2": 28.1, "lowest_plasma_frequency_eV": 1.99, "highest_plasma_frequency_eV": 3.02, "resistivity_times_mean_free_path_along_best_axis_1e-16_ohm_m2": 22.1, "resistivity_times_mean_free_path_along_worst_axis_1e-16_ohm_m2": 46.5}, "ground_state": {"method": "r²SCAN", "program": "dft", "energy_above_hull_meV_per_atom": 43, "magnetic_order": "none"}, "notes_on_the_results": {"notes": ["The plasma frequency is 3.02 eV along a, 2.60 along b and 1.99 along c, with a root mean square of 2.57. On their own k-mesh, these sums have 0.60 states per eV and atom at the Fermi level.", "The resistivity times λ is 22.1 × 10⁻¹⁶ Ω m² along a, 25.0 along b and 46.5 along c, with a harmonic mean of 28.1."]}, "run_times": {"this_property": ["r²SCAN single point with band energies (8 atoms, 196 k-points, bands at 72 k-points): 33 s on 4 vCPUs (AMD EPYC).", "r²SCAN single point with band energies, 2 runs (8 atoms, 196 k-points): 12 s (bands at 168 k-points) and 21 s (bands at 320 k-points) on 16 vCPUs (AMD EPYC).", "BoltzTraP2, band interpolation and Boltzmann transport, 2 runs (8 atoms, 7 bands): 4 s (72 irreducible k-points) and 5 s (168 irreducible k-points) on 4 vCPUs (AMD EPYC).", "Together these used 12 vCPU-minutes."]}}